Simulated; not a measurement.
{"formula": "PtSnSe", "space_group": "P2_13", "property": "elastic stiffness", "method": {"name": "r²SCAN, from the stresses under strains of about 1% with the atoms relaxed, at 0 K", "program": "dft", "known_error": "In our tests of r²SCAN on semiconductors and insulators without moments, the bulk modulus was typically 6% from the measured one (167 crystals), and the shear modulus 4%, mostly too high (57)."}, "notes": ["The constants are the independent ones, in Voigt's notation.", "The first three moduli are a polycrystal's, as Hill's means of Reuss's and Voigt's bounds, and they give the sound speeds and the Debye temperature. The hydrostatic bulk modulus is a single crystal's, in the limit of zero pressure. The minimum conductivity is Cahill's estimate of what vibrations alone would carry in the same solid fully disordered, at high temperature, and isn't the crystal's.", "An elastically stable crystal can still have unstable vibrations.", "The values leave out spin–orbit coupling."], "values": {"bulk_modulus_GPa": 116, "shear_modulus_GPa": 61.1, "young_modulus_GPa": 156, "poisson_ratio": 0.28, "elastically_stable": true, "elastic_constants_GPa": {"C11": 215, "C12": 67.0, "C44": 53.9}, "density_g_per_cm3": 10.3, "hydrostatic_bulk_modulus_GPa": 116, "bulk_modulus_bounds_GPa": [116, 116], "shear_modulus_bounds_GPa": [60.4, 61.8], "universal_anisotropy_index": 0.12, "bulk_over_shear_modulus": 1.9, "young_moduli_along_x_y_z_GPa": [183, 183, 183], "linear_compressibilities_along_x_y_z_per_TPa": [2.87, 2.87, 2.87], "longitudinal_sound_speed_km_per_s": 4.37, "transverse_sound_speed_km_per_s": 2.43, "mean_sound_speed_km_per_s": 2.71, "debye_temperature_K": 292, "minimum_lattice_thermal_conductivity_W_per_m_K": 0.67}, "structure": {"cell": {"a": 6.319}, "sites": [["Pt", "4a", 0.003, 0.003, 0.003], ["Sn", "4a", 0.378, 0.378, 0.378], ["Se", "4a", 0.6221, 0.6221, 0.6221]], "relaxed_in": "r²SCAN", "starting_structure": "a calculated one from the Materials Project"}, "ground_state": {"method": "r²SCAN", "program": "dft", "energy_above_hull_meV_per_atom": 7, "magnetic_order": "none"}, "notes_on_the_results": {"notes": ["The remaining notes are on the crystal's structure and ground state.", "The crystal lies 7 meV per atom above another structure of this formula, one built by analogy with a form of PtGeSe, in space group Pca2_1.", "At its size, the gap in r²SCAN is typically 20 to 40% too narrow, by our tests, and can be under half the real one."]}, "run_times": {"this_property": ["r²SCAN relaxation in a fixed cell for the elastic constants, 2 runs (12 atoms, 250 k-points, 4 steps): 37 to 40 s each on 16 vCPUs (AMD EPYC)."]}}